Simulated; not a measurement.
{"formula": "YNi12B6", "space_group": "R-3m", "property": "Bader charges", "method": {"name": "r²SCAN, with Bader's analysis of the density", "program": "our DFT code", "known_error": "In our tests on over 100 crystals, our DFT code's and VASP's mean charges of an element differed by 0.01 e in the median, and by about 0.3 e at most, in perchlorates, where our DFT code's match a calculation with all the electrons."}, "notes": ["Sites are numbered by element in the order of the structure's list, and are given only where an element's atoms differ by 0.05 e or more.", "A Bader charge is not an oxidation state: in a salt it's usually smaller, and in an alloy it also counts how the atoms share the space.", "Our own script averages the atoms' charges, and gives any maximum of the density on a bond between two like atoms of a non-metal or metalloid to those atoms.", "Electrons between the atoms, as in an electride, count as an atom's unless the density has a maximum there."], "values": {"mean_charges_e": {"Y": 1.88, "Ni": -0.02, "B": -0.28}, "charges_of_unlike_sites_e": {"Ni1": -0.05, "Ni2": 0.02}, "mean_basin_volumes_Å3": {"Y": 14.7, "Ni": 10.5, "B": 7.8}}, "structure": {"cell": {"a": 9.417, "c": 7.316}, "sites": [["Y", "3a", 0, 0, 0], ["Ni", "18g", 0.3695, 0, 0.5], ["Ni", "18h", 0.0889, 0.9111, 0.365], ["B", "18h", 0.1451, 0.8549, 0.6199]], "relaxed_in": "r²SCAN", "starting_structure": "a calculated one from the Materials Project"}, "ground_state": {"method": "r²SCAN", "program": "our DFT code", "energy_above_hull_meV_per_atom": 0, "magnetic_order": "none"}, "run_times": {"this_property": ["Our DFT code, r²SCAN single point with Bader charges (19 atoms, 540 k-points): 27 s on 16 vCPUs (AMD EPYC)."]}}